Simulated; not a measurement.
{"step": "Ir(acac)2* + H* → Ir(acac)* + Hacac*", "abbreviations": {"Hacac": "acetylacetone (enol), C5H8O2", "acac": "acetylacetonate, C5H7O2"}, "face": "IrAl(110)", "about": "Part of a network of reactions for the thermal atomic layer deposition of IrAl on itself. The slab was cut from the crystal at rev-vdW-DF2's lattice (a = 3.006 Å), and is 6.5 Å thick, with its lowest 50% of atoms held and Al and Ir outermost. In rev-vdW-DF2 it had the lowest surface energy, by only 1 to 3%, of 8 endings of 5 low-index faces that aren't polar, each in its smallest cell, at chemical potentials midway between those of the film's equilibria with its two neighbouring solids. In rev-vdW-DF2's tests of this slab with Cl, CO and an adatom, a finer k-mesh than the energies' moved an energy of adsorption by up to 0.04 eV (2.2%), a wider cell (where the site was the same) by 0.02 eV (1.0%), and more held layers by 0.08 eV (4.1%), where the percentages are of those energies' mean size.", "method": "Plane-wave PAW DFT in our DFT code. rev-vdW-DF2 made the structures and vibrations, from starts that learned potentials proposed, and r²SCAN+rVV10, optB88-vdW and RPBE are single points on those structures. optB88-vdW is close kin to rev-vdW-DF2, so their agreement shows little, and RPBE has no dispersion, so it binds large fragments too weakly. A star marks what is adsorbed. Each fragment is alone in its cell on a clean face, where a film that grows is crowded and rough. Energies are electronic, with no zero-point energy unless they say so. The slab is Al56Ir56, with its lowest 56 atoms held, in a cell of 1.79 nm² by 25 Å, with a dipole correction. Its k-mesh is 2×2 shifted for structures and 2×2 shifted for energies, which are extrapolated from a Gaussian smearing of 0.2 eV. Each energy had a search for lower electronic states. rev-vdW-DF2's also tested for a magnet, and the other methods have spin only where it found one. Wavenumbers are with the slab held still, so by the reduced mass the stretch of a bond to one of its atoms is too low, by up to about half where that atom is much the lighter. Reactants and products are each at their lowest found, and apart, from runs that aren't among those timed here. Atoms count as bonded within 1.22 times the sum of their covalent radii plus 0.1 Å, and hollows of different stacking aren't told apart.", "search": "The learned potential PET-MAD began 64 scans, and refined the lowest, which it also tried at 24 other places. Another learned potential climbed from 32 copies of the lowest tops. A second search began from a low pose of Ir(acac)2* that DFT had relaxed. DFT tried 4 of the lowest paths, and a lower one may exist. Moves between sites and conformers are taken to be faster than the step. One calculator jumped between all these structures, which is the likely cause of any warning on its trajectory's energy.", "known_errors": ["Against 15 barriers of small molecules on Ru, Rh, Ir and NiAl, derived from measurements (three are those of functionals that match molecular beams, one of them RPBE), the mean absolute error was 0.41 eV (46% of the mean size) in rev-vdW-DF2, 0.50 (55%) in r²SCAN+rVV10, 0.35 (39%) in optB88-vdW and 0.16 (18%) in RPBE. On average rev-vdW-DF2 put the 7 from the gas 0.56 eV (77%) too low, the 5 splittings on the surface 0.29 eV (31%) too low and the 3 recombinations 0.28 eV (22%) too high. In rev-vdW-DF2, 29 differences between them of over 0.2 eV (0.87 on average) were 58% off, and 86% had the right sign. So rev-vdW-DF2 missed our pass mark (0.2 eV and 25%, with differences under 50% off and 85% right in sign). RPBE met it. Trends between faces are barely tested. No measured case had a halogen, a precursor or a large ligand, or was on Mo or a silicide.", "In all 26 whole reactions that were checked against tabulated enthalpies (of metal halides, carbonyls and RuO₄), all four methods put the way from the gaseous precursor to the film too far uphill, by a mean 1.6 to 1.9 eV a molecule (47% to 57% of the mean size). Their spread doesn't show this error, and how it's shared among the steps is unknown.", "A random 162 steps were searched again on PET-MAD alone, about three times as hard and from another seed. In rev-vdW-DF2 its top was over 0.1 eV lower (about 14% of a typical barrier) in 24, and that much higher in 11. Only 10 of the lower ones were converged saddles that lead to the products, and those were at most 0.5 eV lower.", "As a test of the program alone, VASP made r²SCAN+rVV10 single points on the same structures for 1099 steps of smaller fragments without spin. Its barriers differed from our DFT code's by a mean 0.004 eV (0.6% of their mean size), and by at most 0.03."], "outcome": "The top is a saddle that was converged on DFT's forces, with a negative curvature along its mode. DFT relaxations from its two sides gave the structures before and after it. Those could stop at 0.05 eV/Å, so either may be a shelf and no true minimum. It's the highest point of a path of several stages, not all of which DFT followed. The reactants are still whole on both sides of this saddle, so it only changes how they're bound. A further search went on from there towards the products, and its top lies 0.73 eV lower in rev-vdW-DF2.", "top_above_the_reactants_eV": {"rev-vdW-DF2": 2.34, "r²SCAN+rVV10": 2.47, "optB88-vdW": 2.32, "RPBE": 2.2, "range": "0.27 eV, 12% of their mean size (0.15 eV without RPBE)"}, "reaction_energy_eV": {"rev-vdW-DF2": 0.22, "r²SCAN+rVV10": 0.21, "optB88-vdW": 0.25, "RPBE": 0.08, "range": "0.17 eV, 89% of their mean size (0.04 eV without RPBE)", "signs": "agree"}, "rates": {"about": "By transition-state theory, at kT/h over the highest in free energy of the top and the two sides, with no tunnelling, diffusion or count of equivalent paths. Where two fragments meet, a constant is per site, and is to be multiplied by both coverages. The adsorbate's atoms vibrate harmonically on a rigid slab, with imaginary modes and those under 50 cm⁻¹ raised to that, which understates the entropy of what is loosely bound.", "°C": [200, 300, 400], "forward": {"rev-vdW-DF2_zero_point_change_to_the_top_eV": 0.0, "rev-vdW-DF2_prefactor_over_the_top_at_300_°C_per_s": "3.2e+13", "log10_rate_constant_per_s": {"rev-vdW-DF2": [-11.5, -7.1, -4.0], "r²SCAN+rVV10": [-12.9, -8.2, -5.0], "optB88-vdW": [-11.3, -6.9, -3.9], "RPBE": [-9.9, -5.8, -2.9], "range": [3.0, 2.4, 2.1], "range_without_RPBE": [1.6, 1.3, 1.1]}}, "backward": {"rev-vdW-DF2_zero_point_change_to_the_top_eV": -0.1, "rev-vdW-DF2_prefactor_over_the_top_at_300_°C_per_s": "1.9e+13", "log10_rate_constant_per_s": {"rev-vdW-DF2": [-8.3, -4.5, -1.8], "r²SCAN+rVV10": [-9.8, -5.7, -2.9], "optB88-vdW": [-7.7, -4.0, -1.4], "RPBE": [-8.2, -4.4, -1.8], "range": [2.1, 1.7, 1.5], "range_without_RPBE": [2.1, 1.7, 1.5]}}}, "in_rev-vdW-DF2": {"apart": {"Ir(acac)2*": "Ir to 1 Ir; O to 1 Al (×3); C to 1 Ir (×3); C to 1 Al and 1 Ir", "H*": "H to 1 Ir", "Ir(acac)*": "Ir to 2 Al and 2 Ir; C to 1 Ir; C to 1 Al; O to 1 Al and 1 Ir", "Hacac*": "O to 1 Al (×2); C to 1 Ir (×2)"}, "along_the_path": {"before": {"eV_against_the_top_on_the_structures_mesh": -1.64, "parting_Ir1–O15_Å": 2.07, "forming_O7–H30_Å": 2.61, "bonded": "Ir to 1 Ir; O to 1 Al (×3); C to 1 Ir (×3); C to 1 Al and 1 Ir; H to 1 Al and 2 Ir"}, "top": {"eV_against_the_top_on_the_structures_mesh": 0.0, "parting_Ir1–O15_Å": 2.06, "forming_O7–H30_Å": 2.43, "bonded": "Ir to 2 Al and 1 Ir; O to 1 Al (×2); C to 1 Ir (×3); H to 1 Al and 2 Ir"}, "after": {"eV_against_the_top_on_the_structures_mesh": -0.95, "parting_Ir1–O15_Å": 2.07, "forming_O7–H30_Å": 2.4, "bonded": "Ir to 2 Al and 1 Ir; O to 1 Al (×2); C to 1 Ir (×3); H to 1 Al and 2 Ir"}}, "at_the_top": {"bonds_to_the_slab_Å": {"Ir1–Al(s)": [2.68, 2.92], "Ir1–Ir(s)": [2.68], "O7–Al(s)": [1.88], "C8–Ir(s)": [2.16], "C10–Ir(s)": [2.27], "O15–Al(s)": [1.89], "C22–Ir(s)": [2.29], "H30–Ir(s)": [1.72, 1.75], "H30–Al(s)": [1.97]}, "own_bonds_Å": {"C2–C6": 1.5, "C6–O7": 1.28, "C6–C8": 1.5, "C8–C10": 1.43, "C10–C11": 1.51, "Ir1–O15": 2.06, "C10–O15": 1.42, "C16–C20": 1.5, "Ir1–O21": 2.11, "C20–O21": 1.26, "C20–C22": 1.45, "C22–C24": 1.45, "C24–C25": 1.5, "Ir1–O29": 2.1, "C24–O29": 1.27}, "bader_charge_e": -1.71, "bader_charges_e": {"Ir1": 0.29, "C2": 0.02, "C6": 0.76, "O7": -1.28, "C8": -0.1, "C10": 0.33, "C11": -0.0, "O15": -1.2, "C16": -0.0, "C20": 0.78, "O21": -1.07, "C22": -0.11, "C24": 0.76, "C25": -0.01, "O29": -1.09}, "work_function_eV": {"clean": 5.18, "with_it": 4.01}, "d_band_centre_of_the_bonded_atoms_when_clean_eV": -1.7, "largest_move_of_a_slab_atom_Å": 0.41, "wavenumbers_cm-1": "155i 44 57 86 93 101 112 125 129 140 146 166 170 175 190 202 207 224 235 250 254 283 291 296 347 390 411 440 445 489 492 528 547 581 589 611 625 661 764 836 865 891 897 940 953 980 980 981 991 993 1002 1009 1015 1064 1162 1166 1210 1221 1331 1333 1338 1345 1358 1368 1386 1394 1403 1409 1417 1419 1426 1432 1440 1459 1498 1688 2906 2908 2924 2926 2949 2967 2989 2989 2993 3013 3030 3035 3037 3055", "structure_Å": "Ir1 0.00 0.00 2.18; C2 2.51 -0.56 4.19; H3 3.49 -0.63 4.70; H4 1.91 -1.43 4.49; H5 2.03 0.37 4.51; C6 2.76 -0.59 2.71; O7 3.03 -1.73 2.18; C8 3.34 0.65 2.12; H9 4.32 0.85 2.57; C10 2.54 1.82 1.94; C11 2.90 3.08 2.70; H12 2.39 3.98 2.31; H13 3.99 3.25 2.70; H14 2.56 2.94 3.74; O15 1.13 1.70 1.86; C16 -0.09 -4.27 3.25; H17 -0.53 -5.10 2.67; H18 -0.43 -4.36 4.29; H19 1.01 -4.34 3.23; C20 -0.53 -2.93 2.73; O21 0.26 -1.96 2.92; C22 -1.88 -2.77 2.19; H23 -2.49 -3.67 2.33; C24 -2.54 -1.58 2.68; C25 -3.94 -1.67 3.21; H26 -4.48 -0.72 3.05; H27 -4.49 -2.50 2.76; H28 -3.88 -1.85 4.30; O29 -1.96 -0.46 2.80; H30 2.21 -0.30 0.39; Al(s) -1.66 0.08 0.08; Al(s) 0.66 1.88 0.04; Ir(s) 0.74 -0.97 -0.20; Al(s) 3.32 -1.93 0.33; Ir(s) 3.33 0.98 -0.01; Ir(s) -1.69 -2.61 -0.09"}}, "notes": ["Whatever has over nine atoms other than H is in a wider cell than the rest. Each energy is taken against its own cell's clean slab."], "run_times": ["a search for a fragment's poses with the learned potential PET-MAD (141 atoms): 1,401 s on 16 vCPUs (AMD EPYC).", "a search for a step's saddles with the learned potential PET-MAD, 3 runs (142 atoms): 4,067 to 8,734 s each on 16 vCPUs (AMD EPYC, Intel Xeon).", "rev-vdW-DF2 search for a saddle and its ends in our DFT code, with the learned potential PET-MAD choosing the steps, 3 runs (142 atoms): 1,511 to 6,324 s each on 16 vCPUs (AMD EPYC).", "rev-vdW-DF2 relaxation of a slab in our DFT code (112 atoms): 81 s on 16 vCPUs (AMD EPYC).", "rev-vdW-DF2 single point on a slab in our DFT code, with a search for lower electronic states, 3 runs (112 to 142 atoms): 57 to 1,475 s each on 16 vCPUs (AMD EPYC, Intel Xeon).", "r²SCAN+rVV10 single point on a slab in our DFT code, with a search for lower electronic states, 2 runs (112 to 142 atoms): 234 to 245 s each on 16 vCPUs (AMD EPYC).", "optB88-vdW single point on a slab in our DFT code, with a search for lower electronic states, 2 runs (112 to 142 atoms): 70 to 75 s each on 16 vCPUs (AMD EPYC, Intel Xeon).", "RPBE single point on a slab in our DFT code, with a search for lower electronic states, 2 runs (112 to 142 atoms): 50 to 62 s each on 16 vCPUs (AMD EPYC, Intel Xeon).", "searches for saddles and their ends with a learned potential, and not DFT (142 atoms): 12 s on one shared H100.", "rev-vdW-DF2 relaxation of a held top in our DFT code, with the learned potential PET-MAD choosing the steps (142 atoms): 225 s on 16 vCPUs (AMD EPYC).", "rev-vdW-DF2 force constants of an adsorbate by finite differences in our DFT code, 5 runs (142 atoms): 1,029 to 1,647 s each on 16 vCPUs (AMD EPYC, Intel Xeon)."]}